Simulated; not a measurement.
{"formula": "Ba3Mg2Bi4", "space_group": "C2/m", "property": "band gap", "method": {"name": "HSE06, without phonons or spin–orbit coupling, but for the values that name the coupling", "program": "dft", "known_error": "In our tests HSE06 closed several narrow gaps, of up to 0.3 eV, and an optical one of 0.75 eV. A zero can also be false where the real crystal has a lower symmetry."}, "values": {"band_gap_eV": 0.0, "band_gap_with_spin_orbit_eV": 0.0}, "structure": {"cell": {"a": 18.248, "b": 4.928, "c": 7.963, "beta": 111.98}, "sites": [["Ba", "2a", 0, 0, 0], ["Ba", "4i", 0.1395, 0, 0.5772], ["Mg", "4i", 0.323, 0, 0.0231], ["Bi", "4i", 0.2077, 0, 0.2002], ["Bi", "4i", 0.4918, 0, 0.3048]], "relaxed_in": "r²SCAN+rVV10", "starting_structure": "a calculated one, made by putting other elements into a structure from the Materials Project or the Crystallography Open Database and relaxing it with the learned potential PET-OMat"}, "ground_state": {"method": "r²SCAN+rVV10", "program": "dft", "energy_above_hull_meV_per_atom": 5, "band_gap_eV": 0.0, "band_gap_with_spin_orbit_eV": 0.0, "magnetic_order": "none"}, "notes_on_the_results": {"notes": ["The valence and conduction bands overlap, by at least 0.16 eV.", "When HSE06 is made self-consistent with spin–orbit coupling, any gap is still under 0.05 eV."]}, "run_times": {"this_property": ["HSE06 single point with band energies (9 atoms, 48 k-points, bands at 5 k-points): 23 s on 16 vCPUs (AMD EPYC).", "HSE06+SOC single point with band energies (9 atoms, 48 k-points, bands at 4 k-points): 2.4 min on 32 vCPUs (AMD EPYC).", "Together these used 81 vCPU-minutes."]}}